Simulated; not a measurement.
{"formula": "ZnS", "space_group": "P3m1", "property": "refractive index and optical absorption", "method": {"name": "r²SCAN by independent particles, moved to HSE06's gap, without excitons, local fields, phonons or spin–orbit coupling", "program": "dft", "known_error": "In our tests on 54 crystals with direct gaps over 1.2 eV, it missed the refractive index measured below the gap by 3% on average, while Abbe numbers were about a quarter too high, and absorption near the edge was often only half the measured."}, "notes": ["The onsets share the error of HSE06's gap. In our tests on 150 semiconductors to which it gave 1 to 4 eV, HSE06 missed the measured gap by 0.3 eV on average, and was up to about 1 eV too narrow in ionic ones.", "The remaining notes are on the crystal's structure and ground state.", "The gap in r²SCAN is typically 20 to 30% too narrow, by our tests."], "values": {"refractive_index_at_long_wavelengths": 2.28, "electronic_permittivity": 5.21, "refractive_index_at_589_nm": 2.37, "birefringence_at_long_wavelengths": 0.006, "birefringence_at_589_nm": 0.006, "abbe_number": 20, "onset_of_direct_absorption_at_1_per_μm_eV": 3.42, "onset_above_band_gap_eV": 0.03, "onset_of_direct_absorption_at_10_per_μm_eV": 4.62, "direct_absorption_at_589_nm_per_μm": 0, "efficiency_of_an_ideal_solar_cell_0.5_μm_thick_by_direct_absorption_percent": 1.6}, "measured": ["Measured on ZnS (phase not stated): electronic permittivity 5.13.", "Measured on ZnS (ZnS type): electronic permittivity 5.07.", "Measured on ZnS (phase not stated): electronic permittivity 5.2 (optical dielectric constant).", "Measured on ZnS (phase not stated): refractive index 2.35 (nominal, over 0.4-20 um).", "Measured on ZnS (zincblende, F-43m): refractive index 2.4 (300 K).", "Measured on ZnS (phase not stated): refractive index 2.356 (Ag-activated).", "Measured on ZnS (wurtzite, P63mc): size of the birefringence 0.02.", "Measured on ZnS (wurtzite, P63mc): size of the birefringence 0.004 (single crystal, at 1400 nm)."], "structure": {"cell": {"a": 3.81, "c": 62.288}, "sites": [["Zn", "1a", 0, 0, 0], ["Zn", "1a", 0, 0, 0.1001], ["Zn", "1a", 0, 0, 0.2001], ["Zn", "1a", 0, 0, 0.3002], ["Zn", "1a", 0, 0, 0.5001], ["Zn", "1a", 0, 0, 0.6501], ["Zn", "1a", 0, 0, 0.8], ["Zn", "1b", "1/3", "2/3", 0.1501], ["Zn", "1b", "1/3", "2/3", 0.3501], ["Zn", "1b", "1/3", "2/3", 0.4502], ["Zn", "1b", "1/3", "2/3", 0.6001], ["Zn", "1b", "1/3", "2/3", 0.7001], ["Zn", "1b", "1/3", "2/3", 0.85], ["Zn", "1b", "1/3", "2/3", 0.9501], ["Zn", "1c", "2/3", "1/3", 0.05], ["Zn", "1c", "2/3", "1/3", 0.2501], ["Zn", "1c", "2/3", "1/3", 0.4002], ["Zn", "1c", "2/3", "1/3", 0.5501], ["Zn", "1c", "2/3", "1/3", 0.7501], ["Zn", "1c", "2/3", "1/3", 0.9], ["S", "1a", 0, 0, 0.0375], ["S", "1a", 0, 0, 0.1375], ["S", "1a", 0, 0, 0.2376], ["S", "1a", 0, 0, 0.3376], ["S", "1a", 0, 0, 0.5376], ["S", "1a", 0, 0, 0.6876], ["S", "1a", 0, 0, 0.8375], ["S", "1b", "1/3", "2/3", 0.1876], ["S", "1b", "1/3", "2/3", 0.3876], ["S", "1b", "1/3", "2/3", 0.4876], ["S", "1b", "1/3", "2/3", 0.6375], ["S", "1b", "1/3", "2/3", 0.7376], ["S", "1b", "1/3", "2/3", 0.8875], ["S", "1b", "1/3", "2/3", 0.9875], ["S", "1c", "2/3", "1/3", 0.0876], ["S", "1c", "2/3", "1/3", 0.2877], ["S", "1c", "2/3", "1/3", 0.4377], ["S", "1c", "2/3", "1/3", 0.5876], ["S", "1c", "2/3", "1/3", 0.7875], ["S", "1c", "2/3", "1/3", 0.9375]], "relaxed_in": "r²SCAN", "starting_structure": "a calculated one from the Materials Project"}, "ground_state": {"method": "r²SCAN", "program": "dft", "energy_above_hull_meV_per_atom": 0, "magnetic_order": "none"}, "notes_on_the_results": {"notes": ["Every transition is moved up by 0.67 eV, which makes the least direct gap 3.39 eV, as in HSE06. That is also its band gap.", "The transition across r²SCAN's least direct gap, at Γ, is allowed: its Kane energy 2|p|²/m is 11.12 eV, as a mean over polarisations (11 across c and 12 along c). That is summed over the 7 transitions within about 0.03 eV of the lowest.", "The polarisations' onsets lie close together: their spread, from where one reaches 1 per μm to where all do, is 0.02 eV.", "Up to 10 eV, the mean ε₂, smoothed by 0.1 eV, has a peak of 14 at 7.1 eV."]}, "run_times": {"this_property": ["HSE06 single point with band energies (40 atoms, 36 k-points, bands at 1 k-point): 50 s on 32 vCPUs (AMD EPYC).", "r²SCAN single point with independent-particle optics (40 atoms, 64 k-points, 331 bands, k·p interpolation between the k-points): 64 s on 16 vCPUs (AMD EPYC).", "r²SCAN single point with independent-particle optics (40 atoms, 64 k-points, 1 k-point for the optics, 71 empty bands): 34 s on 16 vCPUs (AMD EPYC).", "Together these used 53 vCPU-minutes."]}}